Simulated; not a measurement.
{"formula": "K3LiSi4", "space_group": "Pnma", "property": "Bader charges", "method": {"name": "r²SCAN, with Bader's analysis of the density", "program": "our DFT code", "known_error": "In our tests on over 100 crystals, our DFT code's and VASP's mean charges of an element differed by 0.01 e in the median, and by about 0.3 e at most, in perchlorates, where our DFT code's match a calculation with all the electrons."}, "notes": ["Sites are numbered by element in the order of the structure's list, and are given only where an element's atoms differ by 0.05 e or more.", "A Bader charge is not an oxidation state: in a salt it's usually smaller, and in an alloy it also counts how the atoms share the space.", "Our own script averages the atoms' charges, and gives any maximum of the density on a bond between two like atoms of a non-metal or metalloid to those atoms.", "The remaining notes are on the crystal's structure and ground state.", "The gap in r²SCAN is typically 20 to 30% too narrow, by our tests."], "values": {"mean_charges_e": {"K": 0.77, "Li": 0.86, "Si": -0.79}, "charges_of_unlike_sites_e": {"Si1": -0.91, "Si2": -0.78, "Si3": -0.74}, "mean_basin_volumes_Å3": {"K": 24.4, "Li": 4.0, "Si": 37.7}}, "structure": {"cell": {"a": 7.636, "b": 9.715, "c": 12.281}, "sites": [["K", "4c", 0.1529, 0.25, 0.4006], ["K", "8d", 0.1559, 0.054, 0.6933], ["Li", "4a", 0, 0, 0], ["Si", "4c", 0.0124, 0.25, 0.916], ["Si", "4c", 0.1387, 0.25, 0.0982], ["Si", "8d", 0.2162, 0.6285, 0.4507]], "relaxed_in": "r²SCAN", "starting_structure": "a calculated one from the Materials Project"}, "ground_state": {"method": "r²SCAN", "program": "our DFT code", "energy_above_hull_meV_per_atom": 4, "magnetic_order": "none"}, "run_times": {"this_property": ["Our DFT code, r²SCAN single point with Bader charges (32 atoms, 54 k-points): 17 s on 16 vCPUs (AMD EPYC)."]}}